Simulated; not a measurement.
{"title": "MeOH breaking the last Si–O back bond of (*O)SiF₃, on α-quartz SiO₂(0001) with 9.7 geminal silanols per nm² (after 1 HF)", "sort": "cleavage of the last back bond", "process": "chemical etching, by neutral molecules or atoms in a vacuum, with no ions, light or solvent", "equation": "(*O)SiF₃ + MeOH(g) → *OH + SiF₃(OCH₃)(g)", "notation": "A star marks an atom that is bound to the rest of the solid, a dot a dangling bond, and (g) one molecule or atom in the gas.", "surface": "α-quartz SiO₂(0001) with 9.7 geminal silanols per nm². On the reacting Si atom, F and F took the place of OH and OH. The surface had already been through (*O)₂SiF₂ + HF(g) → (*O)SiF₃ + *OH. Each earlier step gave the lowest such product that a search found, whatever its barrier.", "molecules": ["MeOH, methanol"], "series": [{"series": "A molecule breaks one of a surface atom's bonds (the proton's relay: none; the surface: α-quartz SiO₂(0001) with 9.7 geminal silanols per nm²; the site: 1; the bond: to *O (a back bond); the atom's end groups: F₃; the atom's bonds to the solid: 1; the earlier steps: 1 × HF)", "what_changes": "the etchant", "here": "MeOH"}, {"series": "A molecule breaks one of a surface atom's bonds (the etchant: MeOH; the proton's relay: none; the surface: α-quartz SiO₂(0001) with 9.7 geminal silanols per nm²; the site: 1; the atom's end groups at first: F₂; the kind of bond: one to the solid; the earlier steps' gas: HF)", "what_changes": "the number of earlier steps on that atom", "here": "1, (*O)SiF₃, bond to *O (a back bond)"}], "method": {"slab": "The slab was cut from the bulk crystal, with five planes of Si. Its lowest layers are held at the bulk's places, and their cut bonds are capped with OH. Its top was annealed with the learned potential PET-MAD-S 1.6, and r²SCAN+rVV10 then chose among several forms. For this record DFT relaxed all but the 56 held atoms of the slab's 147 (Si₃₅H₂₇O₈₂F₃), in a periodic cell of 12.88 by 12.88 Å at 120° (1.44 nm²) that is 27.5 Å high. The cell's sides and the held atoms' places were set beforehand, with our DFT code, another plane-wave PAW code.", "dft": "Plane-wave PAW DFT in VASP 6.6.1, with a cutoff of 500 eV, the Γ point alone, Gaussian smearing of 0.01 eV and a dipole correction. Each gas is one molecule in a box, at the same cutoff. The PAW datasets are VASP's C_GW_new, F_GW_new, H_GW, O_GW_new and Si, whose projectors are applied in real space on slabs. Structures were converged on r²SCAN+rVV10's own forces, to 0.03 eV/Å unless a doubt says otherwise, by our optimiser, in which a learned potential only chooses the next point. Each energy is then a single point from a fresh start, with its total moment held at a whole number. Where a closed shell on a slab had orbitals that polarise easily, or a narrow gap, a start with opposed moments was tried too, and a triplet if that won, if the gap was narrow or, in r²SCAN+rVV10, if one atom had filled and empty levels close together. A molecule with a small gap was tried at other total moments. Other methods began from r²SCAN+rVV10's moments, and on a slab kept an open shell's total. The lowest state is given, and that search can miss a lower one. The values in HSE06-D3(BJ), rev-vdW-DF2 and RPBE are such single points on r²SCAN+rVV10's structures, and not those methods' own minima or saddles. RPBE has no dispersion term, so can put a state that dispersion binds, as it does a large adsorbed molecule, far too high. Short launches in RPBE start each run, seed its spins, and print the charges of r²SCAN+rVV10's orbitals, which they then hold still. Their energies and forces, of which VASP can warn, aren't used. HSE06's exact exchange is on VASP's coarser grid (PRECFOCK = Fast), which by an estimate puts about 1% of such cases off by 0.02 to 0.05 eV, or over 10% of a small value.", "search": "Paths were searched with the potential PET-MAD (PET-MAD-S 1.6, learned from r²SCAN without spin), with D3(BJ) added. From 1 choice of reacting atoms it relaxed 226 poses with the bonds half made, tried to climb from 28 of them to saddles, and drove the bonds from 16 other starts, and found 39 paths, repeats included. 6 of the lowest paths were then tried in DFT. The record gives one that runs downhill from the gas if there is one, and otherwise the lowest, preferring those without side reactions. Each saddle has a negative curvature in DFT, and was followed down on both sides. A lower path, or another reaction altogether, may exist. Any barrier between the gas and the path's start wasn't searched for in DFT. Beside those counts, a second search from 40 new starts, with another learned potential, offered DFT one further path. The lowest product was also sought by a second search, from new starts.", "clusters": "A value “on a cluster” is the slab's in HSE06-D3(BJ), plus the named method's less HSE06-D3(BJ)'s on CH11F3O3Si3, which is cut from each structure around the reacting atoms, with H on its 6 cut bonds. A gas is its own cluster. Those runs are PySCF's, all-electron and scalar-relativistic (X2C), with density fitting and no counterpoise correction. The functionals are in x2c-TZVPPall with added diffuse functions, and the VV10 and rVV10 terms are evaluated on densities that were converged without them. CCSD(T) is on restricted Hartree–Fock orbitals in x2c-TZVPPall, with a frozen core, and without the empty natural orbitals that MP2 and HSE06 hardly fill. MP2 adds those orbitals and the step to x2c-QZVPPall with diffuse functions, without extrapolating. Whatever the cluster leaves out, such as most of a molecule's binding by dispersion, stays the hybrid's. As a test of the cut, the change from r²SCAN+rVV10 to HSE06-D3(BJ) in the barrier differs by 0.02 eV between cluster and slab, or 1% of that value. In six steps of deposition, ωB97M-V's values on a cluster lay a mean 0.07 eV (6%) from its values on the whole slab in our DFT code, mostly binding more, and 0.19 eV (25%) for one adsorption.", "zero_point_terms": "They are harmonic, from the vibrations of 12 atoms at and around the reacting bonds, with all the others held. DFT's are from central differences of 0.03 Å, which soften the turning of an X–H, so that a free H₂'s or HF's reads up to about 200i cm⁻¹. "}, "known_errors": ["Where 17 saddles from the same search were set against experiments, mostly for small molecules on silicon and metals, r²SCAN+rVV10's energy from the gas was off by 0.38 eV on average (70% of their mean size), and too low in 16. Against seven measured activation energies of eliminations from silanes, halodisilanes and germanes in the gas, r²SCAN+rVV10 with zero-point terms was off by 0.18 eV on average (8%), and missed our mark on the changes between like reactions (0.28 eV off, or about 100% of their mean size). On those molecules ωB97M-V (7%) and CCSD(T) (5%) met our marks. The highest step of one atom's removal didn't predict the measured activation energies of eight whole etches of Si and SiO₂, and missed our mark. Three of those, all by halogens or their atoms, had a stage for which no path to a stable product was found, and the other five were off by 0.8 eV on average (about 80%). These checks, and any counts of repeated searches, are from calculations in our DFT code, another code. The quickest 26 of 28 steps that were searched afresh in both codes had the same sort of outcome, though in one a search found only a part of the path. Their r²SCAN+rVV10 barriers and other energies differed by a mean 0.018 eV (under 2%), and by at most 0.05 eV but for two reaction energies (0.13 and 0.28 eV), whose searches probably found different products. The other 2 weren't compared.", "In a random 44 steps with a whole barrier, a harder search from another seed moved that by a mean 0.04 eV (3%), and lowered no highest saddle by over 0.05 eV, but in two it found only a barrier 0.3 or 0.5 eV (5 or 48%) higher. Of eight with a partial or stray path, it lowered one by 1.05 eV (75% of those barriers' mean). Of 11 with no barrier, it gave a saddle in one. ", "Energies are electronic ones, extrapolated to no smearing, with no zero-point, thermal or entropy terms and no spin–orbit coupling. They hold for this slab and coverage, and the slab's size wasn't varied for this case.", "A surface that earlier steps prepared may not be in its lowest form. "], "reacting_bonds": {"mechanism_searched": "The reacting Si atom gains OCH₃, and the O atom from which it parts gains H.", "site_and_mechanism": "directly", "bonds_to_form": ["Si85–O149", "O78–H153"], "bonds_to_break": ["O149–H153", "Si85–O78"]}, "outcome": "One saddle was found on the path.", "values": [{"quantity": "barrier", "definition": "The energy of the saddle less that of the path's start.", "eV": {"r²SCAN+rVV10": 1.23, "CCSD(T) on a cluster": 1.35, "HSE06-D3(BJ)": 1.24, "rev-vdW-DF2": 1.18, "RPBE": 1.19, "ωB97M-V on a cluster": 1.34}, "agreement": "The slab's 3 methods with dispersion span 0.06 eV, or 5% of r²SCAN+rVV10's value.", "zero_point_term_to_add_eV": {"r²SCAN+rVV10": -0.14}}, {"quantity": "saddle's energy from the gas", "definition": "The energy of the saddle less that of the reactants apart. It's negative where the saddle lies below the gas's level.", "eV": {"r²SCAN+rVV10": 0.54, "CCSD(T) on a cluster": 0.79, "HSE06-D3(BJ)": 0.68, "rev-vdW-DF2": 0.59, "RPBE": 1.57, "ωB97M-V on a cluster": 0.68}, "agreement": "The slab's 3 methods with dispersion agree on the sign, and span 0.14 eV, or 26% of r²SCAN+rVV10's value. RPBE, without dispersion, has the same sign as r²SCAN+rVV10.", "zero_point_term_to_add_eV": {"r²SCAN+rVV10": -0.04}}, {"quantity": "reverse barrier", "definition": "The energy of the saddle less that of the path's end.", "eV": {"r²SCAN+rVV10": 0.63, "CCSD(T) on a cluster": 0.81, "HSE06-D3(BJ)": 0.7, "rev-vdW-DF2": 0.69, "RPBE": 1.4, "ωB97M-V on a cluster": 0.69}, "agreement": "The slab's 3 methods with dispersion span 0.07 eV, or 11% of r²SCAN+rVV10's value.", "zero_point_term_to_add_eV": {"r²SCAN+rVV10": -0.08}}, {"quantity": "largest rise", "definition": "Each method's own largest rise from one state to a later one, between the reactants and the products, among the states that it calculated. In r²SCAN+rVV10 it's from the path's start to the saddle.", "eV": {"r²SCAN+rVV10": 1.23, "CCSD(T) on a cluster": 1.35, "HSE06-D3(BJ)": 1.24, "rev-vdW-DF2": 1.18, "RPBE": 1.57, "ωB97M-V on a cluster": 1.34}, "agreement": "The slab's 3 methods with dispersion span 0.06 eV, or 5% of r²SCAN+rVV10's value.", "zero_point_term_to_add_eV": {"r²SCAN+rVV10": -0.14}}, {"quantity": "adsorption energy", "definition": "The energy of the path's start less that of the reactants apart. It's negative where the gas binds, before it reacts. Only places near the reacting sites were searched.", "eV": {"r²SCAN+rVV10": -0.69, "CCSD(T) on a cluster": -0.56, "HSE06-D3(BJ)": -0.56, "rev-vdW-DF2": -0.58, "RPBE": 0.38, "ωB97M-V on a cluster": -0.66}, "agreement": "The slab's 3 methods with dispersion agree on the sign, and span 0.13 eV, or 19% of r²SCAN+rVV10's value. RPBE, without dispersion, has the opposite sign to r²SCAN+rVV10.", "zero_point_term_to_add_eV": {"r²SCAN+rVV10": 0.1}}, {"quantity": "reaction energy", "definition": "The energy of the products apart less that of the reactants apart. It's negative where the step releases energy. The surface after was relaxed from this path's end, and may not be in its lowest form.", "eV": {"r²SCAN+rVV10": 0.35, "CCSD(T) on a cluster": 0.31, "HSE06-D3(BJ)": 0.3, "rev-vdW-DF2": 0.21, "RPBE": -0.51, "ωB97M-V on a cluster": 0.34}, "agreement": "The slab's 3 methods with dispersion agree on the sign, and span 0.14 eV, or 40% of r²SCAN+rVV10's value. RPBE, without dispersion, has the opposite sign to r²SCAN+rVV10.", "zero_point_term_to_add_eV": {"r²SCAN+rVV10": 0.01}}, {"quantity": "reaction energy to the lowest product found", "definition": "The same equation's energy, to the lowest product of a separate search over sites and conformers, which a learned potential proposed and DFT relaxed. No path to that product was calculated. This case's series take this value. Its route or site: directly. In it O78 is bonded to H153 and Si66; H153 is bonded to O78.", "eV": {"r²SCAN+rVV10": 0.12, "HSE06-D3(BJ)": 0.05, "rev-vdW-DF2": -0.05, "RPBE": -0.71}, "agreement": "The slab's 3 methods with dispersion disagree on the sign, and span 0.17 eV, or 142% of r²SCAN+rVV10's value. RPBE, without dispersion, has the opposite sign to r²SCAN+rVV10."}, {"quantity": "reaction energy before anything leaves", "definition": "The energy of the path's end less that of the reactants apart.", "eV": {"r²SCAN+rVV10": -0.09, "CCSD(T) on a cluster": -0.02, "HSE06-D3(BJ)": -0.02, "rev-vdW-DF2": -0.1, "RPBE": 0.17, "ωB97M-V on a cluster": -0.01}, "agreement": "The slab's 3 methods with dispersion agree on the sign, and span 0.08 eV. RPBE, without dispersion, has the opposite sign to r²SCAN+rVV10.", "zero_point_term_to_add_eV": {"r²SCAN+rVV10": 0.04}}, {"quantity": "desorption energy of what leaves", "definition": "The energy of the products apart less that of the path's end. It includes the surface's relaxation afterwards, and no barrier to it was searched for. In r²SCAN+rVV10 its surface after the step lies 0.24 eV above the lowest product found, so a better way to the gas may need up to that much less.", "eV": {"r²SCAN+rVV10": 0.45, "CCSD(T) on a cluster": 0.32, "HSE06-D3(BJ)": 0.32, "rev-vdW-DF2": 0.3, "RPBE": -0.67, "ωB97M-V on a cluster": 0.35}, "agreement": "The slab's 3 methods with dispersion agree on the sign, and span 0.15 eV, or 33% of r²SCAN+rVV10's value. RPBE, without dispersion, has the opposite sign to r²SCAN+rVV10.", "zero_point_term_to_add_eV": {"r²SCAN+rVV10": -0.03}}], "rate_constants": {"about": "log₁₀ of rates in s⁻¹ over one saddle at one site, by harmonic transition-state theory. Each takes its method's energies, and r²SCAN+rVV10's quantum vibrations of the atoms that the zero-point terms cover, with those under 50 cm⁻¹ raised to that. The spread is that of the methods with dispersion. It isn't the whole error, since tunnelling, other paths, anharmonic motion and the other atoms' entropy are left out. None is given where a barrier is too low for the theory, or from a molecule that the method binds by under 3kT. They haven't been checked against measurements, and aren't rates of growth or etching.", "tables": [{"of": "From the gas over the saddle. It's for a free site and an ideal gas at 1 Torr, and holds while adsorbed molecules mostly desorb again. None is given where they would mostly fill the site. ", "rates": [{"celsius": 25, "log10_per_second": {"r²SCAN+rVV10": -7.9, "CCSD(T) on a cluster": -12.1, "HSE06-D3(BJ)": -10.3, "rev-vdW-DF2": -8.8, "RPBE": -25.3, "ωB97M-V on a cluster": -10.3}, "spread_in_decades": 4.2}, {"celsius": 250, "log10_per_second": {"r²SCAN+rVV10": -4.3, "CCSD(T) on a cluster": -6.7, "HSE06-D3(BJ)": -5.7, "rev-vdW-DF2": -4.8, "RPBE": -14.2, "ωB97M-V on a cluster": -5.7}, "spread_in_decades": 2.4}, {"celsius": 600, "log10_per_second": {"r²SCAN+rVV10": -2.2, "CCSD(T) on a cluster": -3.6, "HSE06-D3(BJ)": -3.0, "rev-vdW-DF2": -2.5, "RPBE": -8.1, "ωB97M-V on a cluster": -3.0}, "spread_in_decades": 1.4}]}, {"of": "From the path's start over the saddle. The molecule can desorb instead, so this doesn't rank gases by how readily they react.", "rates": [{"celsius": 25, "log10_per_second": {"r²SCAN+rVV10": -5.4, "CCSD(T) on a cluster": -7.4, "HSE06-D3(BJ)": -5.5, "rev-vdW-DF2": -4.5, "RPBE": null, "ωB97M-V on a cluster": -7.2}, "spread_in_decades": 2.9}, {"celsius": 250, "log10_per_second": {"r²SCAN+rVV10": 2.8, "CCSD(T) on a cluster": 1.7, "HSE06-D3(BJ)": 2.7, "rev-vdW-DF2": 3.3, "RPBE": null, "ωB97M-V on a cluster": 1.8}, "spread_in_decades": 1.6}, {"celsius": 600, "log10_per_second": {"r²SCAN+rVV10": 7.2, "CCSD(T) on a cluster": 6.5, "HSE06-D3(BJ)": 7.2, "rev-vdW-DF2": 7.5, "RPBE": null, "ωB97M-V on a cluster": 6.6}, "spread_in_decades": 1.0}]}, {"of": "Backwards from the path's end over the saddle. The molecule can desorb instead, so this doesn't rank gases by how readily they react. ", "rates": [{"celsius": 25, "log10_per_second": {"r²SCAN+rVV10": 1.7, "CCSD(T) on a cluster": -1.2, "HSE06-D3(BJ)": 0.5, "rev-vdW-DF2": 0.7, "RPBE": null, "ωB97M-V on a cluster": 0.8}, "spread_in_decades": 2.9}, {"celsius": 250, "log10_per_second": {"r²SCAN+rVV10": 5.6, "CCSD(T) on a cluster": 3.9, "HSE06-D3(BJ)": 4.9, "rev-vdW-DF2": 5.0, "RPBE": null, "ωB97M-V on a cluster": 5.0}, "spread_in_decades": 1.7}, {"celsius": 600, "log10_per_second": {"r²SCAN+rVV10": 7.6, "CCSD(T) on a cluster": 6.6, "HSE06-D3(BJ)": 7.2, "rev-vdW-DF2": 7.2, "RPBE": null, "ωB97M-V on a cluster": 7.3}, "spread_in_decades": 1.0}]}]}, "notes": ["Where two minima follow each other on the path, the saddle between them wasn't located. They can differ in conformation or in bonding.", "Si85–O78 parted between intermediate 1 and the path's end, along a rough scan that rose by 0.02 eV at most and stayed below the highest saddle."], "states": {"about": "All of these are r²SCAN+rVV10's, unless a key names another method. An atom's number is its place in the cell, and a bonded neighbour is any atom within about 1.3 times the sum of the covalent radii, which at a saddle can be a mere contact. Energies count from the surface before the step, with any arriving gas far away. An imaginary wavenumber is from DFT's curvature along a direction that the optimiser's model gave, so its size is roughly a lower limit. Stiff vibrations are the harmonic ones above 1300 cm⁻¹, of the atoms around the reacting bonds alone. A slab's gap and edges are those of the whole thin slab at its k-points, surface states and underside included, so they aren't the material's own. Where a molecule has no bound empty level, its LUMO is a state of its box. The dipole is the whole cell's, and is positive where its positive end is on top. Bader's charges are from VASP's smooth valence density, in basins that critic2 found, and in tests lay up to 0.23 e from those of our DFT code (about 6% of Si's, and 10% of H's). ", "in_order": [{"state": "the surface before the step", "is": "a minimum", "lengths_Å": {"Si85–O78": 1.58}, "bonded_neighbours_Å": {"O78": "Si85 1.58, Si66 1.62", "Si85": "F145 1.57, F146 1.58, F144 1.60, O78 1.58"}, "bader_charges_e": {"O78": -1.63, "Si85": 3.28}, "gap_eV": {"r²SCAN+rVV10": 6.26, "HSE06-D3(BJ)": 7.45}, "band_edges_from_the_vacuum_eV": {"r²SCAN+rVV10": {"highest_filled": -8.18, "lowest_empty": -1.93}, "HSE06-D3(BJ)": {"highest_filled": -9.12, "lowest_empty": -1.67}}, "dipole_e_Å": -0.07, "angles_deg": {"Si85–O78–Si66": 161}}, {"state": "the arriving gas", "is": "a molecule of CH₄O", "lengths_Å": {"O149–H153": 0.96}, "stiff_vibrations_per_cm": [1369, 1464, 1487, 1501, 2985, 3039, 3116, 3801], "bonded_neighbours_Å": {"O149": "H153 0.96, C148 1.42", "H153": "O149 0.96"}, "bader_charges_e": {"O149": -1.17, "H153": 0.61}, "homo_lumo_gap_eV": {"r²SCAN+rVV10": 6.37, "HSE06-D3(BJ)": 7.04}}, {"state": "the path's start", "is": "a minimum", "energy_eV": -0.69, "lengths_Å": {"Si85–O149": 1.83, "O78–H153": 2.41, "O149–H153": 1.01, "Si85–O78": 1.68}, "stiff_vibrations_per_cm": [1456, 1474, 1484, 1499, 2831, 3058, 3150, 3183], "bonded_neighbours_Å": {"O78": "Si66 1.59, Si85 1.68", "Si85": "F145 1.63, F144 1.65, F146 1.65, O78 1.68, O149 1.83, O77 2.17", "O149": "H153 1.01, C148 1.45, Si85 1.83", "H153": "O149 1.01"}, "bader_charges_e": {"O78": -1.62, "Si85": 3.3, "O149": -1.34, "H153": 0.71, "sum over the atoms from the gas": 0.0}, "gap_eV": {"r²SCAN+rVV10": 6.38, "HSE06-D3(BJ)": 7.57}, "dipole_e_Å": 0.08}, {"state": "the saddle", "is": "a saddle", "energy_eV": 0.54, "lengths_Å": {"Si85–O149": 1.72, "O78–H153": 1.18, "O149–H153": 1.3, "Si85–O78": 1.87}, "angles_deg": {"H153–O149–Si85": 80, "O78–Si85–O149": 76, "O149–H153–O78": 126, "Si85–O78–H153": 77}, "imaginary_wavenumber_per_cm": 1072, "stiff_vibrations_per_cm": [1463, 1480, 1487, 1851, 3038, 3124, 3150], "bonded_neighbours_Å": {"O78": "H153 1.18, Si66 1.65, Si85 1.87", "Si85": "F145 1.61, F146 1.64, F144 1.64, O149 1.72, O78 1.87, O77 2.10", "O149": "C148 1.43, Si85 1.72", "H153": "O78 1.18"}, "bader_charges_e": {"O78": -1.54, "Si85": 3.29, "O149": -1.33, "H153": 0.65}, "gap_eV": {"r²SCAN+rVV10": 6.24, "HSE06-D3(BJ)": 7.38}, "dipole_e_Å": -0.05, "other_bonds_since_the_reactants": "O77–Si85 formed"}, {"state": "intermediate 1", "is": "a minimum", "energy_eV": 0.07, "lengths_Å": {"Si85–O149": 1.63, "O78–H153": 1.0, "O149–H153": 2.4, "Si85–O78": 1.97}}, {"state": "the path's end", "is": "a minimum", "energy_eV": -0.09, "lengths_Å": {"Si85–O149": 1.61, "O78–H153": 0.97, "O149–H153": 2.2, "Si85–O78": 3.14}, "stiff_vibrations_per_cm": [1471, 1475, 1481, 3031, 3118, 3169, 3714], "bonded_neighbours_Å": {"O78": "H153 0.97, Si66 1.63", "Si85": "F145 1.56, F144 1.57, F146 1.58, O149 1.61", "O149": "C148 1.45, Si85 1.61", "H153": "O78 0.97"}, "bader_charges_e": {"O78": -1.47, "Si85": 3.27, "O149": -1.39, "H153": 0.66}, "gap_eV": {"r²SCAN+rVV10": 6.27, "HSE06-D3(BJ)": 7.3}, "dipole_e_Å": 0.63}, {"state": "the surface after the step", "is": "a minimum", "lengths_Å": {"O78–H153": 0.97}, "stiff_vibrations_per_cm": [3571], "bonded_neighbours_Å": {"O78": "H153 0.97, Si66 1.61", "H153": "O78 0.97"}, "bader_charges_e": {"O78": -1.5, "H153": 0.69}, "gap_eV": {"r²SCAN+rVV10": 6.22, "HSE06-D3(BJ)": 7.3}, "band_edges_from_the_vacuum_eV": {"r²SCAN+rVV10": {"highest_filled": -7.61, "lowest_empty": -1.39}, "HSE06-D3(BJ)": {"highest_filled": -8.53, "lowest_empty": -1.23}}, "dipole_e_Å": 0.4}, {"state": "the leaving gas", "is": "a molecule of SiCH₃OF₃", "lengths_Å": {"Si85–O149": 1.6}, "stiff_vibrations_per_cm": [1477, 1490, 1495, 3013, 3086, 3123], "bonded_neighbours_Å": {"Si85": "F144 1.56, F146 1.57, F145 1.57, O149 1.60", "O149": "C148 1.43, Si85 1.60"}, "bader_charges_e": {"Si85": 3.28, "O149": -1.39}, "homo_lumo_gap_eV": {"r²SCAN+rVV10": 7.71, "HSE06-D3(BJ)": 8.39}}]}, "structures": {"about": "Positions in Å of the reacting groups and the atoms that hold them, with the vacuum along +z. The minima and saddles are r²SCAN+rVV10's. The slab is periodic in its plane, so two bonded atoms may be printed a cell apart.", "the path's start": "Si66 4.15 0.93 12.55; O77 1.30 -0.82 13.24; O78 3.64 0.17 13.85; Si85 2.80 -0.91 14.81; F144 3.89 -0.91 16.04; F145 3.33 -2.24 14.02; F146 1.70 -1.84 15.63; C148 1.14 0.51 16.72; O149 1.82 0.51 15.43; H150 1.81 0.12 17.48; H151 0.87 1.55 16.93; H152 0.25 -0.11 16.63; H153 2.13 1.45 15.21", "the saddle": "Si66 4.19 1.02 12.55; O77 1.32 -0.87 13.30; O78 3.57 0.36 13.93; Si85 2.73 -1.04 14.84; F144 3.91 -1.04 15.99; F145 3.39 -2.14 13.87; F146 1.77 -2.10 15.63; C148 1.53 0.66 16.71; O149 1.88 0.37 15.35; H150 2.43 0.81 17.32; H151 0.93 1.56 16.71; H152 0.95 -0.18 17.10; H153 2.80 0.92 14.61", "the path's end": "Si66 4.21 1.08 12.47; O77 1.39 -0.84 12.98; O78 3.90 0.35 13.90; Si85 2.89 -1.51 16.21; F144 4.05 -0.84 17.03; F145 3.46 -2.28 14.98; F146 2.25 -2.58 17.18; C148 1.02 0.36 16.66; O149 1.80 -0.43 15.73; H150 1.70 0.89 17.34; H151 0.46 1.08 16.07; H152 0.34 -0.28 17.21; H153 3.07 0.66 14.31"}, "run_times": ["search for the lowest product with the learned potential PET-MAD and D3(BJ), 2 runs (147 to 153 atoms): 635 to 991 s each on 16 vCPUs (AMD EPYC).", "relaxations with the learned potential PET-MAD and D3(BJ) (147 atoms): 961 s on 8 vCPUs (AMD EPYC).", "search for the step's paths with the learned potential PET-MAD and D3(BJ) (153 atoms): 15,621 s on 16 vCPUs (AMD EPYC).", "starts for a second search with the learned potential PET-MAD and D3(BJ) (153 atoms): 917 s on 8 vCPUs (AMD EPYC).", "searches for saddles and their ends with a learned potential, and not DFT (153 atoms): 91 s on one shared H100.", "single points on a second search's paths with the learned potential PET-MAD and D3(BJ) (153 atoms): 187 s on 4 vCPUs (AMD EPYC).", "first guesses at the step's saddles with the learned potential PET-MAD and D3(BJ) (153 atoms): 658 s on 16 vCPUs (AMD EPYC).", "relaxations with a learned potential, and not DFT (144 atoms): 51 s on one shared H100.", "checks of the proposed structures with the learned potential PET-MAD and D3(BJ) (153 atoms): 63 s on 8 vCPUs (AMD EPYC).", "single points of a molecule or a capped cluster in HSE06-D3(BJ), ωB97M-V, r²SCAN+rVV10, in a triple-zeta basis, in PySCF, 7 runs (6 to 21 atoms): 30 to 318 s each on 8 vCPUs (AMD EPYC, Intel Xeon).", "CCSD(T) of a molecule or a capped cluster in a triple-zeta basis, with MP2 in a quadruple-zeta one, in PySCF, 4 runs (15 to 21 atoms): 386 to 1,453 s each on 16 vCPUs (AMD EPYC, Intel Xeon).", "CCSD(T) of a molecule or a capped cluster in a triple-zeta basis, with MP2 in a quadruple-zeta one, in PySCF, 3 runs (6 to 12 atoms): 15 to 147 s each on 8 vCPUs (AMD EPYC, Intel Xeon)."]}